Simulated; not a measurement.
{"material": "amorphous Lu₀.₇Zr₀.₃O₁.₆₅ on monolayer MoSe₂", "family": "amorphous insulators on monolayer channels", "design": {"channel": "MoSe2", "host": "Lu", "guest": "Zr", "share": 0.3, "nitrogen": 0}, "what": "one periodic stack of amorphous Lu₀.₇Zr₀.₃O₁.₆₅ and monolayer MoSe₂, with two interfaces", "formula": "Lu30Mo12Zr13H8O75Se24", "method": "A stack is periodic, with one perfect trigonal prismatic sheet of 12 formula units between the two faces of a film of the insulator. The film was melted and quenched alone by the learned potential PET-MAD, with every mass set to 25 u, and four hydrogens on each face, which extra anions balance (two H₂O in an oxide). Restraints kept it within 21 Å, the anions apart, and each hydrogen on an anion near its face. That potential, with D3's dispersion, laid the sheet on the film and set the stack's height. Then r²SCAN+rVV10 relaxed its atoms for up to about eight steps at Γ, and r²SCAN at one other k-point lined up the sheet and the film's middle by the potentials at their atoms. The insulator's edges are medians over 6 cells of the glass alone, which PET-MAD quenched and r²SCAN relaxed. They are from PBE0 with 1/ε∞ of exact exchange, in one snapshot of PET-MAD's zero-point and 300 K vibrations. The sheet is cut from the 2H crystal, as r²SCAN+rVV10 relaxes that. Its edges are the free sheet's in HSE06, each moved as spin–orbit coupling moves r²SCAN's. The code is our DFT code, but for the crystal, the spin–orbit shifts and the glass's ε∞, which are VASP's.", "check_against_measurements": {"summary": "This method failed its check, against 20 barriers for holes by photoemission on MoS₂ and WS₂ of one or more layers. A change of insulator was 1.31 eV off (root mean square), where 0.5 was allowed and predicting no change gives 1.28. The values were 1.0 eV off, and the worst, one each of TiO₂ and ZnO, 2.5 eV. Three changes of channel on silica were 0.95 eV off, against 0.57. Six conduction edges by internal photoemission were from 0.4 eV too low to 1.4 eV too high. These figures are from before hydrogen was tethered to the anions in the melt. The channel's gap, which the barrier for electrons subtracts, is unchecked, as are the density, the permittivity and the bonds.", "properties": {}}, "caveats": ["The barriers rest on the dipoles of the film's faces, which the potential and the assumed amount of hydrogen set, and the standard errors leave that out. The potential feels no long-range field, and nothing keeps a film unpolarised. So a stack's barriers are for the film's middle, between faces whose own can differ by 2 eV. An insulator that is grown on a sheet may meet it quite differently, and its screening of the sheet's gap isn't included.", "A stack has a gap if r²SCAN gives it over 0.3 eV at its one k-point. The others are averaged in, and the mean is unsound if they are the majority.", "By our own rule, a cell is partly crystallised if its cations' strongest Bragg peak is over half a perfect crystal's. Glassy ones have 0.15 to 0.4 of it, and some lie between.", "The hybrid's gaps of these glasses can miss those of real films by about 2 eV either way. Silica's is 9.9 eV against a measured 8.9 (Afanas'ev and Stesmans, 2000).", "The quick quench leaves defects in some films, such as molecules of water, or silicon with under four anions."], "this_stack": {"electron_barrier_ev": 2.573, "hole_barrier_ev": 1.452, "r2scan_gap_at_one_k_point_ev": 1.937}, "mean_of_all_stacks": {"electron_barrier_ev": 2.535, "hole_barrier_ev": 1.491, "percent_with_a_gap": 100.0}, "partly_crystallised": false, "strongest_bragg_peak_of_the_cations": 0.277, "closest_pair_across_without_hydrogen": {"atoms": "Se–O", "angstrom": 2.8}, "hydrogens_on_no_anion": 0, "quench_ps": 15.0, "structure_from_learned_potential": {"lattice_angstrom": [[11.46, 0.0, 0.0], [-5.73, 9.924, 0.0], [0.0, 0.0, 23.787]], "sites_fractional": [["Mo", 0.1564, 0.6572, 0.0702], ["Se", 0.8223, 0.3237, 0.0001], ["Se", 0.8231, 0.3275, 0.1382], ["Mo", 0.3238, 0.9913, 0.0708], ["Se", 0.9907, 0.6581, 0.0], ["Se", 0.9882, 0.6554, 0.139], ["Mo", 0.1585, 0.1582, 0.0687], ["Se", 0.8238, 0.8229, 0.0009], ["Se", 0.8243, 0.8243, 0.1401], ["Mo", 0.3232, 0.4898, 0.0703], ["Se", 0.9895, 0.1569, 0.9997], ["Se", 0.9912, 0.156, 0.1367], ["Mo", 0.4895, 0.8241, 0.071], ["Se", 0.1572, 0.4911, 0.0001], ["Se", 0.1569, 0.4905, 0.139], ["Mo", 0.4891, 0.3242, 0.0703], ["Se", 0.1573, 0.9895, 0.0001], ["Se", 0.1562, 0.9923, 0.139], ["Mo", 0.6562, 0.6566, 0.0705], ["Se", 0.3245, 0.3255, 0.9996], ["Se", 0.3221, 0.3233, 0.1399], ["Mo", 0.8231, 0.9896, 0.0698], ["Se", 0.4892, 0.6571, 0.0016], ["Se", 0.4895, 0.6576, 0.1396], ["Mo", 0.6555, 0.1579, 0.0706], ["Se", 0.3238, 0.8244, 0.001], ["Se", 0.3222, 0.824, 0.1402], ["Mo", 0.8221, 0.4918, 0.069], ["Se", 0.4896, 0.1575, 0.0009], ["Se", 0.4896, 0.1579, 0.1402], ["Mo", 0.9903, 0.8235, 0.0703], ["Se", 0.6548, 0.4912, 0.9999], ["Se", 0.6564, 0.4901, 0.1394], ["Mo", 0.9903, 0.3247, 0.0694], ["Se", 0.6558, 0.991, 0.0014], ["Se", 0.6573, 0.9915, 0.1402], ["O", 0.4141, 0.7408, 0.2703], ["Lu", 0.0906, 0.2794, 0.7293], ["Lu", 0.112, 0.4243, 0.399], ["O", 0.2735, 0.8761, 0.3651], ["O", 0.8693, 0.8259, 0.788], ["O", 0.5127, 0.5263, 0.2613], ["O", 0.6498, 0.5548, 0.7238], ["O", 0.4134, 0.2276, 0.3073], ["O", 0.5474, 0.9877, 0.3933], ["O", 0.5486, 0.4261, 0.6251], ["Lu", 0.6447, 0.0233, 0.5336], ["O", 0.1982, 0.9348, 0.7261], ["Lu", 0.1396, 0.896, 0.4231], ["O", 0.9063, 0.2671, 0.5857], ["O", 0.6188, 0.6488, 0.51], ["Lu", 0.934, 0.0912, 0.6106], ["Lu", 0.7415, 0.1729, 0.3914], ["O", 0.7786, 0.4101, 0.6087], ["O", 0.3917, 0.1765, 0.6807], ["Lu", 0.3796, 0.6601, 0.6887], ["Lu", 0.336, 0.3123, 0.6316], ["Lu", 0.8241, 0.2886, 0.6637], ["O", 0.1241, 0.2464, 0.4248], ["O", 0.0206, 0.9166, 0.3518], ["Zr", 0.9197, 0.4207, 0.2752], ["O", 0.2817, 0.6173, 0.6038], ["O", 0.284, 0.9064, 0.5979], ["Lu", 0.9341, 0.1469, 0.3066], ["O", 0.3513, 0.0152, 0.8179], ["Lu", 0.5806, 0.4233, 0.3193], ["Lu", 0.5823, 0.3697, 0.5409], ["Lu", 0.6755, 0.9841, 0.7065], ["O", 0.0703, 0.2211, 0.5346], ["Zr", 0.4531, 0.6406, 0.5459], ["O", 0.1373, 0.1279, 0.7537], ["O", 0.1146, 0.1175, 0.268], ["Zr", 0.8485, 0.3549, 0.5214], ["Zr", 0.1255, 0.4077, 0.5892], ["O", 0.9098, 0.7117, 0.6899], ["Lu", 0.8228, 0.5029, 0.4029], ["O", 0.8228, 0.9068, 0.2873], ["O", 0.8293, 0.4447, 0.7322], ["Zr", 0.1642, 0.9796, 0.5697], ["Lu", 0.3838, 0.7833, 0.424], ["O", 0.0423, 0.6739, 0.795], ["Lu", 0.5144, 0.5618, 0.4286], ["O", 0.5321, 0.6947, 0.7595], ["Lu", 0.2592, 0.2431, 0.4894], ["Lu", 0.5847, 0.9046, 0.3102], ["O", 0.1565, 0.3465, 0.3177], ["O", 0.3142, 0.4281, 0.5637], ["O", 0.2887, 0.117, 0.4123], ["O", 0.1019, 0.0149, 0.4953], ["O", 0.5747, 0.7618, 0.3768], ["O", 0.0423, 0.3677, 0.7963], ["O", 0.4355, 0.874, 0.7084], ["Lu", 0.2556, 0.8196, 0.7718], ["Lu", 0.2195, 0.7323, 0.5472], ["O", 0.7979, 0.485, 0.3036], ["O", 0.6411, 0.2191, 0.5278], ["Lu", 0.6062, 0.3516, 0.6995], ["Lu", 0.3398, 0.5422, 0.3014], ["O", 0.2492, 0.8232, 0.4714], ["Zr", 0.0308, 0.5066, 0.757], ["O", 0.7906, 0.6632, 0.5886], ["Zr", 0.3088, 0.1285, 0.758], ["O", 0.6297, 0.0288, 0.6201], ["O", 0.7083, 0.9764, 0.7917], ["Lu", 0.8371, 0.6266, 0.774], ["Lu", 0.4371, 0.0945, 0.3624], ["Zr", 0.9366, 0.0769, 0.4727], ["O", 0.3207, 0.4335, 0.8339], ["O", 0.3376, 0.4418, 0.7104], ["O", 0.4741, 0.3148, 0.7745], ["O", 0.3494, 0.5875, 0.4695], ["O", 0.4653, 0.3806, 0.4751], ["O", 0.2291, 0.6341, 0.7458], ["O", 0.468, 0.8218, 0.5228], ["O", 0.6536, 0.7987, 0.8949], ["O", 0.849, 0.8654, 0.4598], ["O", 0.098, 0.5631, 0.2699], ["Zr", 0.4648, 0.4911, 0.7782], ["Zr", 0.6981, 0.6807, 0.6553], ["O", 0.0328, 0.7682, 0.5518], ["O", 0.0428, 0.4367, 0.6765], ["O", 0.7707, 0.4956, 0.4962], ["O", 0.9501, 0.2728, 0.2342], ["Zr", 0.0056, 0.9083, 0.2715], ["O", 0.8858, 0.147, 0.6944], ["Lu", 0.9344, 0.6112, 0.6172], ["O", 0.8152, 0.171, 0.4767], ["O", 0.6943, 0.5929, 0.3843], ["O", 0.5382, 0.689, 0.6283], ["O", 0.7901, 0.8798, 0.6763], ["O", 0.3268, 0.1768, 0.5644], ["Lu", 0.4523, 0.0249, 0.6525], ["O", 0.4065, 0.4377, 0.3599], ["O", 0.6527, 0.5854, 0.8326], ["O", 0.8111, 0.988, 0.5423], ["Lu", 0.2503, 0.233, 0.3498], ["O", 0.2587, 0.6173, 0.3663], ["O", 0.6279, 0.1735, 0.7027], ["O", 0.9486, 0.7053, 0.4349], ["O", 0.0569, 0.9986, 0.6291], ["Lu", 0.9943, 0.9206, 0.7145], ["O", 0.0382, 0.5245, 0.5585], ["O", 0.4444, 0.9878, 0.2823], ["O", 0.9465, 0.4303, 0.4469], ["O", 0.8604, 0.0519, 0.3899], ["O", 0.7355, 0.1107, 0.3032], ["Zr", 0.6938, 0.8114, 0.8133], ["O", 0.6407, 0.2899, 0.3832], ["O", 0.9286, 0.3361, 0.3473], ["O", 0.1296, 0.2701, 0.6422], ["Lu", 0.2462, 0.772, 0.2892], ["Lu", 0.7902, 0.8241, 0.3749], ["Zr", 0.8394, 0.7087, 0.5027], ["O", 0.1004, 0.8178, 0.2528], ["H", 0.5534, 0.5725, 0.2269], ["H", 0.1667, 0.1721, 0.2366], ["H", 0.4724, 0.0415, 0.2488], ["H", 0.0419, 0.3226, 0.2211], ["H", 0.4229, 0.0582, 0.8447], ["H", 0.6455, 0.8665, 0.9154], ["H", 0.6434, 0.5758, 0.8728], ["H", 0.2316, 0.4199, 0.8405]]}, "structure_after_r2scan": {"lattice_angstrom": [[11.46, 0.0, 0.0], [-5.73, 9.924, 0.0], [0.0, 0.0, 23.787]], "sites_fractional": [["Mo", 0.1555, 0.6481, 0.0717], ["Se", 0.8217, 0.3141, 0.0024], ["Se", 0.8239, 0.3185, 0.1419], ["Mo", 0.3225, 0.9817, 0.072], ["Se", 0.9897, 0.6487, 0.0013], ["Se", 0.9885, 0.6474, 0.1414], ["Mo", 0.1565, 0.1491, 0.0698], ["Se", 0.8228, 0.8143, 0.002], ["Se", 0.8245, 0.8144, 0.1425], ["Mo", 0.3229, 0.4818, 0.0716], ["Se", 0.9873, 0.1475, 0.0011], ["Se", 0.9906, 0.1467, 0.1399], ["Mo", 0.4881, 0.8143, 0.0727], ["Se", 0.156, 0.4815, 0.0017], ["Se", 0.1568, 0.4819, 0.1412], ["Mo", 0.4888, 0.3152, 0.0717], ["Se", 0.1564, 0.9809, 0.0011], ["Se", 0.1558, 0.9844, 0.1404], ["Mo", 0.6557, 0.6484, 0.0721], ["Se", 0.3241, 0.3168, 0.0009], ["Se", 0.3214, 0.3143, 0.1415], ["Mo", 0.8227, 0.9803, 0.0719], ["Se", 0.489, 0.6488, 0.0022], ["Se", 0.4883, 0.648, 0.1419], ["Mo", 0.6556, 0.1492, 0.0733], ["Se", 0.3229, 0.815, 0.0021], ["Se", 0.3207, 0.8145, 0.1422], ["Mo", 0.8224, 0.4826, 0.071], ["Se", 0.4901, 0.1484, 0.0025], ["Se", 0.4879, 0.149, 0.1423], ["Mo", 0.9897, 0.8146, 0.0715], ["Se", 0.6551, 0.4825, 0.0016], ["Se", 0.656, 0.4811, 0.1415], ["Mo", 0.9896, 0.3149, 0.0718], ["Se", 0.6552, 0.983, 0.0041], ["Se", 0.6558, 0.9806, 0.1429], ["O", 0.4161, 0.7478, 0.2637], ["Lu", 0.0788, 0.2678, 0.7302], ["Lu", 0.1171, 0.4294, 0.3909], ["O", 0.2735, 0.882, 0.3629], ["O", 0.8677, 0.8301, 0.7873], ["O", 0.5495, 0.5536, 0.2652], ["O", 0.6476, 0.5617, 0.7251], ["O", 0.4176, 0.2334, 0.3037], ["O", 0.5515, 0.9915, 0.387], ["O", 0.541, 0.4471, 0.6263], ["Lu", 0.6434, 0.0266, 0.5358], ["O", 0.2031, 0.9358, 0.7226], ["Lu", 0.1395, 0.8964, 0.4222], ["O", 0.8979, 0.2654, 0.5828], ["O", 0.6185, 0.65, 0.5146], ["Lu", 0.9352, 0.0934, 0.6091], ["Lu", 0.7469, 0.1803, 0.3883], ["O", 0.7523, 0.4044, 0.6196], ["O", 0.3868, 0.1843, 0.6789], ["Lu", 0.3725, 0.6574, 0.6875], ["Lu", 0.3285, 0.3178, 0.6306], ["Lu", 0.8012, 0.2668, 0.6619], ["O", 0.1276, 0.254, 0.42], ["O", 0.9927, 0.8665, 0.3511], ["Zr", 0.9142, 0.4133, 0.2712], ["O", 0.2746, 0.6194, 0.6028], ["O", 0.2974, 0.9215, 0.5939], ["Lu", 0.9272, 0.1375, 0.3018], ["O", 0.3522, 0.0177, 0.8158], ["Lu", 0.5887, 0.4238, 0.3212], ["Lu", 0.5841, 0.3748, 0.5451], ["Lu", 0.6699, 0.954, 0.7013], ["O", 0.0662, 0.2204, 0.5321], ["Zr", 0.4512, 0.6458, 0.5465], ["O", 0.1328, 0.1235, 0.7535], ["O", 0.111, 0.1037, 0.2751], ["Zr", 0.845, 0.3508, 0.5161], ["Zr", 0.1178, 0.4105, 0.5853], ["O", 0.9104, 0.7042, 0.6913], ["Lu", 0.8316, 0.5125, 0.4028], ["O", 0.8198, 0.9091, 0.2847], ["O", 0.8122, 0.44, 0.7426], ["Zr", 0.1692, 0.9864, 0.5703], ["Lu", 0.3884, 0.7898, 0.4225], ["O", 0.0384, 0.6732, 0.7962], ["Lu", 0.5208, 0.5588, 0.4338], ["O", 0.5325, 0.7018, 0.7589], ["Lu", 0.2579, 0.2416, 0.4864], ["Lu", 0.5841, 0.9148, 0.3044], ["O", 0.1889, 0.3781, 0.3117], ["O", 0.3075, 0.4334, 0.5614], ["O", 0.2836, 0.1194, 0.4088], ["O", 0.1027, 0.0146, 0.4951], ["O", 0.5592, 0.75, 0.3673], ["O", 0.0435, 0.3724, 0.793], ["O", 0.4354, 0.8703, 0.7083], ["Lu", 0.2496, 0.8169, 0.7717], ["Lu", 0.2155, 0.7387, 0.5468], ["O", 0.8037, 0.4863, 0.3055], ["O", 0.6409, 0.2218, 0.5302], ["Lu", 0.6051, 0.3591, 0.6996], ["Lu", 0.3836, 0.5745, 0.3087], ["O", 0.253, 0.8284, 0.4702], ["Zr", 0.0163, 0.5035, 0.7544], ["O", 0.7923, 0.653, 0.5883], ["Zr", 0.3083, 0.1313, 0.7561], ["O", 0.638, 0.0421, 0.6237], ["O", 0.7084, 0.9766, 0.7873], ["Lu", 0.8326, 0.6276, 0.7766], ["Lu", 0.4355, 0.0974, 0.3598], ["Zr", 0.9317, 0.0737, 0.4716], ["O", 0.3215, 0.4553, 0.8356], ["O", 0.3331, 0.4453, 0.7114], ["O", 0.4656, 0.3189, 0.7754], ["O", 0.3619, 0.598, 0.4665], ["O", 0.4664, 0.379, 0.4776], ["O", 0.2133, 0.6349, 0.7376], ["O", 0.4705, 0.8277, 0.5227], ["O", 0.6535, 0.815, 0.8965], ["O", 0.8502, 0.8631, 0.458], ["O", 0.0817, 0.5675, 0.268], ["Zr", 0.4606, 0.4962, 0.7787], ["Zr", 0.6896, 0.6686, 0.6513], ["O", 0.0384, 0.7726, 0.5577], ["O", 0.0107, 0.4466, 0.6704], ["O", 0.7708, 0.4921, 0.4969], ["O", 0.9875, 0.289, 0.2348], ["Zr", 0.997, 0.8918, 0.2723], ["O", 0.8804, 0.1393, 0.6932], ["Lu", 0.9315, 0.5939, 0.6211], ["O", 0.8057, 0.1638, 0.4743], ["O", 0.7039, 0.6017, 0.3891], ["O", 0.5413, 0.7065, 0.6295], ["O", 0.7965, 0.8734, 0.6713], ["O", 0.3262, 0.1858, 0.5641], ["Lu", 0.4501, 0.026, 0.6567], ["O", 0.4242, 0.4407, 0.3626], ["O", 0.6487, 0.5919, 0.8346], ["O", 0.8094, 0.9875, 0.5414], ["Lu", 0.2581, 0.2469, 0.3469], ["O", 0.2611, 0.6318, 0.363], ["O", 0.6127, 0.1779, 0.7059], ["O", 0.9618, 0.7015, 0.4434], ["O", 0.0676, 0.0149, 0.6301], ["Lu", 0.9932, 0.914, 0.7117], ["O", 0.0291, 0.5215, 0.5531], ["O", 0.4431, 0.9927, 0.2792], ["O", 0.9393, 0.4178, 0.4408], ["O", 0.8611, 0.0513, 0.3871], ["O", 0.7379, 0.1192, 0.2952], ["Zr", 0.6939, 0.8158, 0.8144], ["O", 0.6421, 0.2925, 0.3817], ["O", 0.9351, 0.3291, 0.3418], ["O", 0.1239, 0.2849, 0.6428], ["Lu", 0.2441, 0.7689, 0.2884], ["Lu", 0.7806, 0.8231, 0.3733], ["Zr", 0.846, 0.7096, 0.5047], ["O", 0.1104, 0.8272, 0.2459], ["H", 0.604, 0.6149, 0.2362], ["H", 0.174, 0.1452, 0.2443], ["H", 0.4686, 0.0507, 0.2469], ["H", 0.0821, 0.3415, 0.2465], ["H", 0.434, 0.0642, 0.8372], ["H", 0.6422, 0.8869, 0.9113], ["H", 0.6378, 0.5789, 0.8747], ["H", 0.2303, 0.4392, 0.8384]]}, "definitions": "The barrier for holes is the channel's valence edge less the insulator's, and that for electrons is the insulator's conduction edge less the channel's. By our own rule, the glass's valence edge passes over one filled level for every 20 anions, which in oxides usually puts it 0.2 to 0.7 eV under the highest, and with nitrogen can put it further. Its conduction edge passes over up to as many empty levels that are spread over fewer than ten atoms.", "run_times": ["r²SCAN and HSE06 on the channel in our DFT code, 2 runs (3 to 12 atoms): 10 to 58 s each on 16 vCPUs (AMD EPYC).", "melt, quench and vibrations of the glass with PET-MAD, 6 runs (98 atoms): 1,719 to 1,880 s each on 4 vCPUs (AMD EPYC).", "r²SCAN relaxation of the glass in our DFT code, 6 runs (98 atoms): 248 to 1,108 s each on 16 vCPUs (AMD EPYC, Intel Xeon).", "levels of the glass in our DFT code, once with HSE06 and twice with dielectric-dependent PBE0, 6 runs (98 atoms): 368 to 1,515 s each on 16 vCPUs (AMD EPYC, Intel Xeon).", "melt and quench of the film with PET-MAD, 16 runs (126 atoms): 690 to 2,438 s each on 4 vCPUs (AMD EPYC, Intel Xeon).", "relaxation of the sheet on the film with PET-MAD and D3, 16 runs (162 atoms): 338 to 727 s each on 4 vCPUs (AMD EPYC).", "r²SCAN+rVV10 relaxation of the stack in our DFT code, 16 runs (162 atoms): 112 to 568 s each on 16 vCPUs (AMD EPYC, Intel Xeon)."]}